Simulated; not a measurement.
{"formula": "TaIrSn", "space_group": "F-43m", "property": "effective masses", "method": {"name": "r²SCAN without spin–orbit coupling or phonons, as the bare bands' conductivity masses, averaged over each edge's carriers at 300 K", "program": "The DFT code and BoltzTraP2 26.3.1", "known_error": "In our tests against HSE06 with spin–orbit coupling, r²SCAN's mean masses were 8% off for the electrons of 12 semiconductors and 13% off for the holes of nine, which were mostly too light."}, "notes": ["The distance to the next band is the least at one k-point, among the states within 0.1 eV of the edge.", "Spin–orbit coupling on its heavy atoms can change the masses markedly.", "Spin–orbit coupling splits a degenerate valence top, and in our tests on nine cubic crystals made the holes' density-of-states mass 1.8 times lighter.", "The remaining notes are on the crystal's structure and ground state.", "In an intermetallic compound, boride, carbide or silicide of a transition metal, the gap in r²SCAN can be too wide as well as too narrow."], "values": {"electron_mass_mₑ": 0.32, "electron_density_of_states_mass_mₑ": 0.7, "effective_density_of_conduction_states_at_300_K_per_cm3": 1.5e+19, "conduction_bottom_at": "X", "distance_to_the_next_conduction_band_eV": 0.74, "hole_mass_mₑ": 0.77, "hole_density_of_states_mass_mₑ": 3.3, "effective_density_of_valence_states_at_300_K_per_cm3": 1.5e+20, "valence_top_at": "L", "distance_to_the_next_valence_band_eV": 0.0}, "structure": {"cell": {"a": 6.194}, "sites": [["Ta", "4a", 0, 0, 0], ["Ir", "4c", 0.25, 0.25, 0.25], ["Sn", "4b", 0.5, 0.5, 0.5]], "relaxed_in": "r²SCAN", "starting_structure": "a calculated one from the Alexandria database"}, "ground_state": {"method": "r²SCAN", "program": "dft", "energy_above_hull_meV_per_atom": 0, "magnetic_order": "none"}, "notes_on_the_results": {"notes": ["Two bands meet at the valence top, to within 5 meV."]}, "run_times": {"this_property": ["r²SCAN single point with band energies, 6 runs (3 atoms, 6×6×6 k-mesh): from 5 s (bands at 45 k-points) to 15 s (bands at 320 k-points) on 4 vCPUs (AMD EPYC), summing to 55 s.", "BoltzTraP2, band interpolation and Boltzmann transport (3 atoms, 4 bands, 626 irreducible k-points): 51 s on 4 vCPUs (AMD EPYC).", "Together these used 7.1 vCPU-minutes."]}}